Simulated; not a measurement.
{"series": "Ions by the loss of X from WCl3X2, in the gas", "what_changes": "the ligand X", "about": "These values are gathered from the members' own records, and the series may have further members that aren't given here. A pair of members is compared in the methods that have both. The methods disagree on it if two put it in opposite orders, each by more than any stated margin, and it's otherwise too close to tell if one is within that margin. Signs are counted likewise. A percentage is null where the mean size is within the margin. Agreement between methods doesn't show that they're right.", "quantities": [{"quantity": "the threshold at 0 K of dissociative attachment, with the electron on what is lost, in eV", "methods_and_checks": ["A threshold is the least energy that an electron has to bring for the parts at rest, with no barrier or resonance calculated, and a negative one means that the step gives out energy. Single points in PySCF, in a triple-zeta basis with diffuse functions (quadruple zeta for CCSD(T)), on ωB97X-D3(BJ) structures, with a shared spin–orbit shift and, unless the value is vertical, zero-point energy. A member may never have been made. Each ion has the lowest form that any start reached. Other isomers weren't searched for, and may lie lower. Thresholds of attachment aren't checked against measurements."], "members": [{"member": "e⁻ + WH2Cl3 → WHCl3 + H⁻ (X = H)", "note": "WH2Cl3 keeps 1 imaginary mode, of up to 92i cm⁻¹, which pushing the atoms that way didn't remove.", "ωB97M-V": 1.36, "PBE0-D3(BJ)": 1.55, "r²SCAN-D4": 1.54, "B2GP-PLYP-D3(BJ)": 1.65, "CCSD(T)": 1.48}, {"member": "e⁻ + WF2Cl3 → WFCl3 + F⁻ (X = F)", "ωB97M-V": 1.18, "PBE0-D3(BJ)": 1.28, "r²SCAN-D4": 1.52, "B2GP-PLYP-D3(BJ)": 1.26, "CCSD(T)": 1.22}, {"member": "e⁻ + WCl3Br2 → WCl3Br + Br⁻ (X = Br)", "ωB97M-V": -1.34, "PBE0-D3(BJ)": -1.12, "r²SCAN-D4": -1.06, "B2GP-PLYP-D3(BJ)": -0.93, "CCSD(T)": -1.19}], "agreement": {"margin": 0.05, "all methods": {"on_each_member's_sign": {"agree": 3, "disagree": 0}, "on_each_pair's_order": {"agree": 2, "disagree": 0, "too_close_to_tell": 1}}, "PBE0-D3(BJ) against ωB97M-V": {"on_each_member's_sign": {"agree": 3, "disagree": 0}, "on_each_pair's_order": {"agree": 3, "disagree": 0}, "mean_difference": 0.17, "mean_absolute_difference_as_percent_of_the_mean_size": 13.1, "mean_absolute_difference_in_changes_between_members_as_percent_of_their_mean_size": 4.4}, "r²SCAN-D4 against ωB97M-V": {"on_each_member's_sign": {"agree": 3, "disagree": 0}, "on_each_pair's_order": {"agree": 2, "disagree": 0, "too_close_to_tell": 1}, "mean_difference": 0.267, "mean_absolute_difference_as_percent_of_the_mean_size": 20.6, "mean_absolute_difference_in_changes_between_members_as_percent_of_their_mean_size": 5.9}, "B2GP-PLYP-D3(BJ) against ωB97M-V": {"on_each_member's_sign": {"agree": 3, "disagree": 0}, "on_each_pair's_order": {"agree": 3, "disagree": 0}, "mean_difference": 0.26, "mean_absolute_difference_as_percent_of_the_mean_size": 20.1, "mean_absolute_difference_in_changes_between_members_as_percent_of_their_mean_size": 12.2}, "CCSD(T) against ωB97M-V": {"on_each_member's_sign": {"agree": 3, "disagree": 0}, "on_each_pair's_order": {"agree": 3, "disagree": 0}, "mean_difference": 0.103, "mean_absolute_difference_as_percent_of_the_mean_size": 8.0, "mean_absolute_difference_in_changes_between_members_as_percent_of_their_mean_size": 4.1}}}, {"quantity": "the threshold at 0 K of dissociative ionisation, in eV", "methods_and_checks": ["A threshold is the least energy that an electron has to bring for the parts at rest, with no barrier or resonance calculated, and a negative one means that the step gives out energy. Single points in PySCF, in a triple-zeta basis with diffuse functions (quadruple zeta for CCSD(T)), on ωB97X-D3(BJ) structures, with a shared spin–orbit shift and, unless the value is vertical, zero-point energy. A member may never have been made. Each ion has the lowest form that any start reached. Other isomers weren't searched for, and may lie lower. The check that follows covers only the members that are marked as within it. On 16 measured thresholds of dissociative ionisation (of halomethanes, three hydrides and three carbonyls), ωB97M-V is off by a mean of 0.25 eV (2.1%), which passes the limit of 3% that was set beforehand, as do its trends."], "members": [{"member": "e⁻ + WH2Cl3 → WHCl3⁺ + H + 2 e⁻ (X = H)", "note": "WH2Cl3 keeps 1 imaginary mode, of up to 92i cm⁻¹, which pushing the atoms that way didn't remove.", "ωB97M-V": 10.45, "PBE0-D3(BJ)": 10.34, "r²SCAN-D4": 10.31, "B2GP-PLYP-D3(BJ)": 10.27, "CCSD(T)": 10.43}, {"member": "e⁻ + WF2Cl3 → WFCl3⁺ + F + 2 e⁻ (X = F)", "ωB97M-V": 12.83, "PBE0-D3(BJ)": 12.67, "r²SCAN-D4": 12.81, "B2GP-PLYP-D3(BJ)": 12.69, "CCSD(T)": 12.78}, {"member": "e⁻ + WCl3Br2 → WCl3Br⁺ + Br + 2 e⁻ (X = Br)", "ωB97M-V": 10.07, "PBE0-D3(BJ)": 10.15, "r²SCAN-D4": 10.15, "B2GP-PLYP-D3(BJ)": 10.18, "CCSD(T)": 10.12}], "agreement": {"margin": 0.05, "all methods": {"on_each_member's_sign": {"agree": 3, "disagree": 0}, "on_each_pair's_order": {"agree": 3, "disagree": 0}}, "PBE0-D3(BJ) against ωB97M-V": {"on_each_member's_sign": {"agree": 3, "disagree": 0}, "on_each_pair's_order": {"agree": 3, "disagree": 0}, "mean_difference": -0.0633, "mean_absolute_difference_as_percent_of_the_mean_size": 1.0, "mean_absolute_difference_in_changes_between_members_as_percent_of_their_mean_size": 8.7}, "r²SCAN-D4 against ωB97M-V": {"on_each_member's_sign": {"agree": 3, "disagree": 0}, "on_each_pair's_order": {"agree": 3, "disagree": 0}, "mean_difference": -0.0267, "mean_absolute_difference_as_percent_of_the_mean_size": 0.7, "mean_absolute_difference_in_changes_between_members_as_percent_of_their_mean_size": 8.0}, "B2GP-PLYP-D3(BJ) against ωB97M-V": {"on_each_member's_sign": {"agree": 3, "disagree": 0}, "on_each_pair's_order": {"agree": 3, "disagree": 0}, "mean_difference": -0.07, "mean_absolute_difference_as_percent_of_the_mean_size": 1.3, "mean_absolute_difference_in_changes_between_members_as_percent_of_their_mean_size": 10.5}, "CCSD(T) against ωB97M-V": {"on_each_member's_sign": {"agree": 3, "disagree": 0}, "on_each_pair's_order": {"agree": 3, "disagree": 0}, "mean_difference": -0.00667, "mean_absolute_difference_as_percent_of_the_mean_size": 0.4, "mean_absolute_difference_in_changes_between_members_as_percent_of_their_mean_size": 3.6}}}, {"quantity": "the threshold at 0 K of dissociative attachment, with the electron on what remains, in eV", "methods_and_checks": ["A threshold is the least energy that an electron has to bring for the parts at rest, with no barrier or resonance calculated, and a negative one means that the step gives out energy. Single points in PySCF, in a triple-zeta basis with diffuse functions (quadruple zeta for CCSD(T)), on ωB97X-D3(BJ) structures, with a shared spin–orbit shift and, unless the value is vertical, zero-point energy. A member may never have been made. Each ion has the lowest form that any start reached. Other isomers weren't searched for, and may lie lower. Thresholds of attachment aren't checked against measurements."], "members": [{"member": "e⁻ + WH2Cl3 → WHCl3⁻ + H (X = H)", "note": "WH2Cl3 keeps 1 imaginary mode, of up to 92i cm⁻¹, which pushing the atoms that way didn't remove.", "ωB97M-V": 0.19, "PBE0-D3(BJ)": 0.31, "r²SCAN-D4": 0.49, "B2GP-PLYP-D3(BJ)": 0.38, "CCSD(T)": 0.3}, {"member": "e⁻ + WF2Cl3 → WFCl3⁻ + F (X = F)", "ωB97M-V": 2.21, "PBE0-D3(BJ)": 2.31, "r²SCAN-D4": 2.72, "B2GP-PLYP-D3(BJ)": 2.44, "CCSD(T)": 2.23}, {"member": "e⁻ + WCl3Br2 → WCl3Br⁻ + Br (X = Br)", "note": "CCSD(T) is unsure, since its triples move it by 0.63 eV for this value.", "ωB97M-V": -0.45, "PBE0-D3(BJ)": -0.02, "r²SCAN-D4": 0.27, "B2GP-PLYP-D3(BJ)": 0.19, "CCSD(T)": -0.22}], "agreement": {"margin": 0.05, "all methods": {"on_each_member's_sign": {"agree": 2, "disagree": 1}, "on_each_pair's_order": {"agree": 3, "disagree": 0}}, "PBE0-D3(BJ) against ωB97M-V": {"on_each_member's_sign": {"agree": 2, "disagree": 0, "too_close_to_tell": 1}, "on_each_pair's_order": {"agree": 3, "disagree": 0}, "mean_difference": 0.217, "mean_absolute_difference_as_percent_of_the_mean_size": 22.8, "mean_absolute_difference_in_changes_between_members_as_percent_of_their_mean_size": 12.4}, "r²SCAN-D4 against ωB97M-V": {"on_each_member's_sign": {"agree": 2, "disagree": 1}, "on_each_pair's_order": {"agree": 3, "disagree": 0}, "mean_difference": 0.51, "mean_absolute_difference_as_percent_of_the_mean_size": 53.7, "mean_absolute_difference_in_changes_between_members_as_percent_of_their_mean_size": 15.8}, "B2GP-PLYP-D3(BJ) against ωB97M-V": {"on_each_member's_sign": {"agree": 2, "disagree": 1}, "on_each_pair's_order": {"agree": 3, "disagree": 0}, "mean_difference": 0.353, "mean_absolute_difference_as_percent_of_the_mean_size": 37.2, "mean_absolute_difference_in_changes_between_members_as_percent_of_their_mean_size": 16.9}, "CCSD(T) against ωB97M-V": {"on_each_member's_sign": {"agree": 3, "disagree": 0}, "on_each_pair's_order": {"agree": 3, "disagree": 0}, "mean_difference": 0.12, "mean_absolute_difference_as_percent_of_the_mean_size": 12.6, "mean_absolute_difference_in_changes_between_members_as_percent_of_their_mean_size": 7.9}}}]}